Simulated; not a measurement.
{"formula": "NaAuThSe3", "space_group": "Cmcm", "property": "band gap", "method": {"name": "HSE06, without phonons or spin–orbit coupling, but for the values that name the coupling", "program": "dft", "known_error": "In our tests on 150 semiconductors to which it gave 1 to 4 eV, HSE06 missed the measured gap by 0.3 eV on average, and was up to about 1 eV too narrow in ionic ones."}, "notes": ["The change that spin–orbit coupling makes to the gap is from HSE06 made self-consistent with it.", "In our tests on 16 gaps under 4 eV, HSE06 with the coupling was 0.2 eV narrower than measured on average, and it can be 1 eV narrower in an ionic crystal."], "structure": {"cell": {"a": 4.172, "b": 13.614, "c": 10.846}, "sites": [["Na", "4c", 0, 0.2398, 0.25], ["Au", "4c", 0, 0.5312, 0.25], ["Th", "4a", 0, 0, 0], ["Se", "4c", 0, 0.9085, 0.25], ["Se", "8f", 0, 0.3563, 0.5588]], "relaxed_in": "r²SCAN+rVV10", "starting_structure": "a calculated one from the Open Quantum Materials Database"}, "values": {"band_gap_eV": 2.11, "gap_type": "direct", "valence_top_at": "Γ", "conduction_bottom_at": "Γ", "least_direct_gap_eV": 2.11, "band_gap_with_spin_orbit_eV": 2.04, "least_direct_gap_with_spin_orbit_eV": 2.04}, "ground_state": {"method": "r²SCAN+rVV10", "program": "dft", "energy_above_hull_meV_per_atom": 64, "band_gap_eV": 1.66, "band_gap_with_spin_orbit_eV": 1.6, "magnetic_order": "none"}, "run_times": {"this_property": ["HSE06 single point with band energies (12 atoms, 48 k-points, bands at 1 k-point): 25 s on 16 vCPUs (AMD EPYC).", "HSE06 single point (12 atoms, 12 k-points): 8 s on 16 vCPUs (AMD EPYC).", "HSE06+SOC single point (12 atoms, 12 k-points): 53 s on 16 vCPUs (AMD EPYC).", "Together these used 23 vCPU-minutes."]}}